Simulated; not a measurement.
{"material": "Ge/Hg₀.₁₂₅Zn₀.₈₇₅S₀.₀₆₂₅Se₀.₉₃₇₅ on GaAs(110)", "family": "junctions between semiconductors of different families", "design": {"substrate": "GaAs", "face": "110", "first": "Ge", "second": "Hg0.125Zn0.875S0.0625Se0.9375"}, "junction": "Ge/Hg₀.₁₂₅Zn₀.₈₇₅S₀.₀₆₂₅Se₀.₉₃₇₅ on GaAs(110)", "substrate": "GaAs", "face": "110", "method": "VASP. Each layer is strained to the substrate's lattice and relaxed in r²SCAN+rVV10. Its band edges are HSE06's, plus the shift that spin–orbit coupling gives the valence edge in r²SCAN. A superlattice of the two, relaxed in r²SCAN, lines them up. An alloy's conduction edge is the centre of its lowest unfolded valley. Its valence edge comes from the centre of its cell's three top levels, split again by the standard three-band formula, with its parents' calculated splitting under this strain and the cell's own strength of spin–orbit coupling.", "check_against_measurements": {"summary": "Against 14 measured junctions between families, the barrier for holes missed by 0.38 eV on average and by up to 0.75. Ten have germanium or its tin alloy as one side, six of them from one laboratory, and all ten steps came out too large in size. Only two join a III–V to a II–VI, and both came out about 0.2 eV too small. The other two, with silicon and copper chloride, came out 0.6 eV too small, and silicon-rich layers were left out of these rules after that was seen. Ten were measured on (001), where the offset depends on the interface's make-up, and all were calculated on (110). Barriers for electrons missed by 0.34 on average, their changes were no better than predicting none, and the gaps weren't scored.", "properties": {"barrier for holes": {"bar": "missed, with values 0.38 eV off on average against a bar of 0.34, though its error in a change is 0.17 where predicting no change has 0.49", "least_change_taken_as_resolved": "0.65 eV"}}, "failed": {"barrier for electrons": "an error in a change of 0.34 eV, against a bar of 0.17 and 0.33 for predicting no change"}}, "limits": "The atoms are at rest and the interfaces abrupt. Each layer is taken as coherent and uniform, whether or not it could be grown so. This method's gaps are mostly too small, by up to about 0.3 eV in cubic III–V compounds, 0.5 in cubic II–VI ones and 0.9 in ZnO, so it can close a narrow gap that is really open. Real interfaces between families mix and dope each other, which is left out. Against the centre of the top levels in cells of 256 atoms, in r²SCAN without spin–orbit coupling, an alloy's valence edge was mostly within 0.04 eV, but up to 0.12 too low in alloys of very unlike anions, whose highest, partly localised level lay up to 0.18 above it. The small cell also mixes the valleys, so the conduction edge can lie 0.3 eV above the cell's lowest level, and is then uncertain by about 0.1.", "definition": "A barrier is the step in energy that a carrier meets in passing from the first layer into the second, as the mean of the superlattice's two interfaces. For electrons it is the second layer's conduction edge less the first's, and for holes the first layer's valence edge less the second's.", "barriers_eV": {"HSE06": {"electrons": -0.118, "holes": 1.297}, "HSE06 with spin–orbit coupling": {"electrons": -0.118, "holes": 1.291}}, "alignment_as_calculated": "of type II, with electrons in the second layer and holes in the first, whose edges lie 0.59 eV apart (within the method's error of touching), though its smaller barrier is near enough to zero for the method's error to change the type", "first_layer": {"material": "Ge", "cell": "four atoms", "unstrained_a_by_Vegards_law_A": 5.65, "mean_strain_in_plane_percent": 0.02, "strain_along_growth_axis_percent": 0.04, "mean_tensile_stress_in_plane_GPa": -0.0, "mean_bond_lengths_A": {"Ge–Ge": 2.447}, "band_gap_eV": {"HSE06": 0.806, "HSE06 with spin–orbit coupling": 0.711}, "HSE06_valleys_above_conduction_edge_eV": {"L": [0.0, 0.0, -0.0, -0.0], "Γ": [0.08], "Δ": [0.24, 0.24, 0.24], "X": [0.44, 0.44, 0.44]}, "r2SCAN_splitting_of_top_two_valence_bands_eV": 0.002, "structure_before_relaxing": {"cell_A": [[3.996, 0.0, 0.0], [0.0, 5.651, 0.0], [0.0, 0.0, 3.995]], "symbols": ["Ge", "Ge", "Ge", "Ge"], "positions_A": [[0.0, 0.0, 0.999], [0.0, 1.413, 2.996], [1.998, 2.826, 2.996], [1.998, 4.238, 0.999]]}, "structure_after_relaxing": {"cell_A": [[3.996, 0.0, 0.0], [0.0, 5.651, 0.0], [0.0, 0.0, 3.997]], "symbols": ["Ge", "Ge", "Ge", "Ge"], "positions_A": [[0.0, 0.0, 0.999], [-0.0, 1.413, 2.998], [1.998, 2.826, 2.998], [1.998, 4.238, 0.999]]}}, "second_layer": {"material": "Hg0.125Zn0.875S0.0625Se0.9375", "cell": "one special quasirandom structure of 32 atoms", "unstrained_a_by_Vegards_law_A": 5.695, "mean_strain_in_plane_percent": -0.77, "strain_along_growth_axis_percent": 0.57, "mean_tensile_stress_in_plane_GPa": -0.8, "mean_bond_lengths_A": {"Hg–Se": 2.618, "Zn–S": 2.354, "Zn–Se": 2.444}, "band_gap_eV": {"HSE06": 1.986, "HSE06 with spin–orbit coupling": 1.884}, "HSE06_valleys_above_conduction_edge_eV": {"Γ": [0.0], "L": [1.38, 1.36, 1.27, 1.23], "X": [1.73, 1.76, 1.64], "Δ": [1.83, 1.86, 1.73]}, "splitting_of_top_two_valence_bands_from_its_parents_under_this_strain_eV": 0.05, "small_cells_own_highest_level_above_the_valence_edge_eV": 0.014, "structure_before_relaxing": {"cell_A": [[7.992, 0.0, 0.0], [0.0, 11.302, 0.0], [0.0, 0.0, 8.092]], "symbols": ["Zn", "S", "Zn", "Se", "Zn", "Se", "Zn", "Se", "Hg", "Se", "Zn", "Se", "Zn", "Se", "Hg", "Se", "Zn", "Se", "Zn", "Se", "Zn", "Se", "Zn", "Se", "Zn", "Se", "Zn", "Se", "Zn", "Se", "Zn", "Se"], "positions_A": [[0.0, 0.0, 1.011], [0.0, 1.413, 3.034], [1.998, 2.826, 3.034], [1.998, 4.238, 1.011], [0.0, 0.0, 5.057], [0.0, 1.413, 7.08], [1.998, 2.826, 7.08], [1.998, 4.238, 5.057], [0.0, 5.651, 1.011], [0.0, 7.064, 3.034], [1.998, 8.476, 3.034], [1.998, 9.889, 1.011], [0.0, 5.651, 5.057], [0.0, 7.064, 7.08], [1.998, 8.476, 7.08], [1.998, 9.889, 5.057], [3.996, 0.0, 1.011], [3.996, 1.413, 3.034], [5.994, 2.826, 3.034], [5.994, 4.238, 1.011], [3.996, 0.0, 5.057], [3.996, 1.413, 7.08], [5.994, 2.826, 7.08], [5.994, 4.238, 5.057], [3.996, 5.651, 1.011], [3.996, 7.064, 3.034], [5.994, 8.476, 3.034], [5.994, 9.889, 1.011], [3.996, 5.651, 5.057], [3.996, 7.064, 7.08], [5.994, 8.476, 7.08], [5.994, 9.889, 5.057]]}, "structure_after_relaxing": {"cell_A": [[7.992, 0.0, 0.0], [0.0, 11.302, 0.0], [0.0, 0.0, 8.1]], "symbols": ["Zn", "S", "Zn", "Se", "Zn", "Se", "Zn", "Se", "Hg", "Se", "Zn", "Se", "Zn", "Se", "Hg", "Se", "Zn", "Se", "Zn", "Se", "Zn", "Se", "Zn", "Se", "Zn", "Se", "Zn", "Se", "Zn", "Se", "Zn", "Se"], "positions_A": [[-0.03, 0.097, 1.085], [-0.013, 1.426, 3.039], [1.944, 2.741, 3.061], [2.106, 4.095, 1.03], [-0.032, 0.097, 4.989], [-0.004, 1.4, 7.084], [2.002, 2.804, 7.062], [1.988, 4.205, 5.045], [-0.001, 5.648, 1.05], [-0.002, 7.174, 3.171], [2.027, 8.507, 3.047], [1.986, 10.017, 1.142], [-0.019, 5.604, 5.037], [-0.114, 7.062, 6.96], [2.041, 8.544, 7.078], [1.991, 10.04, 4.929], [4.021, 0.046, 1.031], [4.011, 1.416, 3.051], [6.051, 2.745, 3.05], [5.897, 4.072, 1.025], [4.019, 0.043, 5.048], [3.99, 1.381, 7.076], [5.98, 2.793, 7.054], [6.0, 4.175, 5.029], [4.018, 5.605, 1.058], [3.998, 7.054, 3.041], [5.963, 8.528, 3.049], [6.001, 9.908, 1.018], [4.011, 5.603, 5.032], [4.117, 6.932, 7.097], [5.967, 8.535, 7.078], [5.988, 9.931, 5.058]]}}, "superlattice_before_relaxing": {"cell_A": [[7.992, 0.0, 0.0], [0.0, 11.302, 0.0], [0.0, 0.0, 32.188]], "symbols": ["Ge", "Ge", "Ge", "Ge", "Ge", "Ge", "Ge", "Ge", "Ge", "Ge", "Ge", "Ge", "Ge", "Ge", "Ge", "Ge", "Ge", "Ge", "Ge", "Ge", "Ge", "Ge", "Ge", "Ge", "Ge", "Ge", "Ge", "Ge", "Ge", "Ge", "Ge", "Ge", "Ge", "Ge", "Ge", "Ge", "Ge", "Ge", "Ge", "Ge", "Ge", "Ge", "Ge", "Ge", "Ge", "Ge", "Ge", "Ge", "Ge", "Ge", "Ge", "Ge", "Ge", "Ge", "Ge", "Ge", "Ge", "Ge", "Ge", "Ge", "Ge", "Ge", "Ge", "Ge", "Zn", "S", "Zn", "Se", "Zn", "Se", "Zn", "Se", "Hg", "Se", "Zn", "Se", "Zn", "Se", "Hg", "Se", "Zn", "Se", "Zn", "Se", "Zn", "Se", "Zn", "Se", "Zn", "Se", "Zn", "Se", "Zn", "Se", "Zn", "Se", "Zn", "S", "Zn", "Se", "Zn", "Se", "Zn", "Se", "Hg", "Se", "Zn", "Se", "Zn", "Se", "Hg", "Se", "Zn", "Se", "Zn", "Se", "Zn", "Se", "Zn", "Se", "Zn", "Se", "Zn", "Se", "Zn", "Se", "Zn", "Se"], "positions_A": [[0.0, 0.0, 0.999], [0.0, 1.413, 2.998], [1.998, 2.826, 2.998], [1.998, 4.238, 0.999], [0.0, 0.0, 4.996], [0.0, 1.413, 6.994], [1.998, 2.826, 6.994], [1.998, 4.238, 4.996], [0.0, 0.0, 8.993], [0.0, 1.413, 10.991], [1.998, 2.826, 10.991], [1.998, 4.238, 8.993], [0.0, 0.0, 12.99], [0.0, 1.413, 14.988], [1.998, 2.826, 14.988], [1.998, 4.238, 12.99], [0.0, 5.651, 0.999], [0.0, 7.064, 2.998], [1.998, 8.477, 2.998], [1.998, 9.889, 0.999], [0.0, 5.651, 4.996], [0.0, 7.064, 6.994], [1.998, 8.477, 6.994], [1.998, 9.889, 4.996], [0.0, 5.651, 8.993], [0.0, 7.064, 10.991], [1.998, 8.477, 10.991], [1.998, 9.889, 8.993], [0.0, 5.651, 12.99], [0.0, 7.064, 14.988], [1.998, 8.477, 14.988], [1.998, 9.889, 12.99], [3.996, 0.0, 0.999], [3.996, 1.413, 2.998], [5.994, 2.826, 2.998], [5.994, 4.238, 0.999], [3.996, 0.0, 4.996], [3.996, 1.413, 6.994], [5.994, 2.826, 6.994], [5.994, 4.238, 4.996], [3.996, 0.0, 8.993], [3.996, 1.413, 10.991], [5.994, 2.826, 10.991], [5.994, 4.238, 8.993], [3.996, 0.0, 12.99], [3.996, 1.413, 14.988], [5.994, 2.826, 14.988], [5.994, 4.238, 12.99], [3.996, 5.651, 0.999], [3.996, 7.064, 2.998], [5.994, 8.477, 2.998], [5.994, 9.889, 0.999], [3.996, 5.651, 4.996], [3.996, 7.064, 6.994], [5.994, 8.477, 6.994], [5.994, 9.889, 4.996], [3.996, 5.651, 8.993], [3.996, 7.064, 10.991], [5.994, 8.477, 10.991], [5.994, 9.889, 8.993], [3.996, 5.651, 12.99], [3.996, 7.064, 14.988], [5.994, 8.477, 14.988], [5.994, 9.889, 12.99], [7.962, 0.097, 17.072], [7.979, 1.426, 19.026], [1.944, 2.741, 19.048], [2.106, 4.095, 17.017], [7.959, 0.097, 20.976], [7.988, 1.4, 23.072], [2.002, 2.804, 23.049], [1.988, 4.205, 21.032], [7.99, 5.648, 17.038], [7.989, 7.174, 19.158], [2.027, 8.507, 19.035], [1.986, 10.017, 17.129], [7.973, 5.604, 21.024], [7.877, 7.062, 22.948], [2.041, 8.544, 23.065], [1.991, 10.04, 20.916], [4.021, 0.046, 17.018], [4.011, 1.416, 19.038], [6.051, 2.745, 19.037], [5.897, 4.072, 17.012], [4.019, 0.043, 21.036], [3.99, 1.381, 23.064], [5.98, 2.793, 23.041], [6.0, 4.175, 21.017], [4.018, 5.605, 17.046], [3.998, 7.054, 19.029], [5.963, 8.528, 19.036], [6.001, 9.908, 17.006], [4.011, 5.603, 21.02], [4.117, 6.932, 23.085], [5.967, 8.535, 23.065], [5.988, 9.931, 21.046], [7.962, 0.097, 25.173], [7.979, 1.426, 27.126], [1.944, 2.741, 27.149], [2.106, 4.095, 25.117], [7.959, 0.097, 29.077], [7.988, 1.4, 31.172], [2.002, 2.804, 31.149], [1.988, 4.205, 29.132], [7.99, 5.648, 25.138], [7.989, 7.174, 27.258], [2.027, 8.507, 27.135], [1.986, 10.017, 25.229], [7.973, 5.604, 29.124], [7.877, 7.062, 31.048], [2.041, 8.544, 31.165], [1.991, 10.04, 29.017], [4.021, 0.046, 25.118], [4.011, 1.416, 27.138], [6.051, 2.745, 27.137], [5.897, 4.072, 25.112], [4.019, 0.043, 29.136], [3.99, 1.381, 31.164], [5.98, 2.793, 31.141], [6.0, 4.175, 29.117], [4.018, 5.605, 25.146], [3.998, 7.054, 27.129], [5.963, 8.528, 27.136], [6.001, 9.908, 25.106], [4.011, 5.603, 29.12], [4.117, 6.932, 31.185], [5.967, 8.535, 31.165], [5.988, 9.931, 29.146]]}, "superlattice_after_relaxing": {"cell_A": [[7.992, 0.0, 0.0], [0.0, 11.302, 0.0], [0.0, 0.0, 32.188]], "symbols": ["Ge", "Ge", "Ge", "Ge", "Ge", "Ge", "Ge", "Ge", "Ge", "Ge", "Ge", "Ge", "Ge", "Ge", "Ge", "Ge", "Ge", "Ge", "Ge", "Ge", "Ge", "Ge", "Ge", "Ge", "Ge", "Ge", "Ge", "Ge", "Ge", "Ge", "Ge", "Ge", "Ge", "Ge", "Ge", "Ge", "Ge", "Ge", "Ge", "Ge", "Ge", "Ge", "Ge", "Ge", "Ge", "Ge", "Ge", "Ge", "Ge", "Ge", "Ge", "Ge", "Ge", "Ge", "Ge", "Ge", "Ge", "Ge", "Ge", "Ge", "Ge", "Ge", "Ge", "Ge", "Zn", "S", "Zn", "Se", "Zn", "Se", "Zn", "Se", "Hg", "Se", "Zn", "Se", "Zn", "Se", "Hg", "Se", "Zn", "Se", "Zn", "Se", "Zn", "Se", "Zn", "Se", "Zn", "Se", "Zn", "Se", "Zn", "Se", "Zn", "Se", "Zn", "S", "Zn", "Se", "Zn", "Se", "Zn", "Se", "Hg", "Se", "Zn", "Se", "Zn", "Se", "Hg", "Se", "Zn", "Se", "Zn", "Se", "Zn", "Se", "Zn", "Se", "Zn", "Se", "Zn", "Se", "Zn", "Se", "Zn", "Se"], "positions_A": [[-0.063, 0.092, 1.084], [-0.02, 1.622, 3.004], [1.995, 3.016, 2.99], [1.991, 4.294, 0.911], [-0.006, 0.165, 4.985], [-0.008, 1.587, 6.987], [1.991, 3.0, 7.003], [1.99, 4.41, 5.0], [-0.008, 0.182, 8.998], [-0.006, 1.587, 11.005], [1.987, 3.01, 11.014], [1.987, 4.413, 9.003], [-0.002, 0.188, 13.016], [-0.001, 1.464, 15.102], [2.011, 2.84, 14.925], [2.006, 4.419, 13.032], [-0.019, 5.669, 1.088], [-0.016, 7.246, 2.969], [1.991, 8.644, 3.064], [1.995, 10.11, 1.136], [-0.003, 5.834, 4.975], [-0.006, 7.248, 6.969], [1.991, 8.655, 7.041], [1.991, 10.052, 5.049], [-0.008, 5.824, 8.947], [-0.005, 7.223, 10.939], [1.99, 8.639, 11.009], [1.991, 10.072, 9.027], [-0.004, 5.814, 12.925], [0.002, 7.291, 14.843], [2.055, 8.58, 14.882], [2.014, 10.102, 12.974], [4.049, 0.098, 1.104], [4.006, 1.622, 3.017], [5.987, 3.034, 3.046], [5.991, 4.262, 0.95], [3.986, 0.163, 4.986], [3.988, 1.586, 6.979], [5.985, 3.001, 7.013], [5.986, 4.434, 5.033], [3.99, 0.181, 8.981], [3.992, 1.613, 10.959], [5.994, 3.01, 11.017], [5.99, 4.412, 9.01], [3.994, 0.214, 12.943], [3.996, 1.43, 15.046], [5.981, 2.841, 14.919], [5.981, 4.418, 13.029], [4.006, 5.672, 1.056], [3.998, 7.245, 2.956], [5.988, 8.671, 2.992], [5.985, 9.92, 0.891], [3.982, 5.834, 4.975], [3.985, 7.242, 6.986], [5.985, 8.654, 7.006], [5.986, 10.057, 5.005], [3.99, 5.821, 8.983], [3.991, 7.228, 10.985], [5.991, 8.639, 11.005], [5.987, 10.066, 9.009], [3.995, 5.846, 13.003], [3.992, 7.098, 15.105], [5.937, 8.576, 14.9], [5.974, 10.099, 12.981], [7.993, 0.033, 17.035], [7.99, 1.246, 19.069], [1.952, 2.554, 19.06], [2.066, 4.033, 17.084], [7.963, -0.089, 21.002], [7.994, 1.219, 23.08], [2.009, 2.617, 23.041], [1.996, 4.022, 21.036], [8.002, 5.785, 16.789], [7.994, 6.956, 19.197], [2.015, 8.291, 19.008], [1.987, 9.794, 17.033], [7.975, 5.41, 21.061], [7.884, 6.875, 22.981], [2.042, 8.374, 23.005], [1.998, 9.872, 20.854], [3.999, -0.034, 16.95], [4.012, 1.232, 19.05], [6.056, 2.559, 19.026], [5.933, 4.047, 17.066], [4.025, -0.131, 21.053], [3.993, 1.192, 23.085], [5.981, 2.605, 23.033], [6.001, 3.985, 21.012], [3.996, 5.584, 16.986], [4.0, 6.874, 19.089], [5.982, 8.302, 19.07], [6.009, 9.795, 17.071], [4.017, 5.418, 21.058], [4.119, 6.762, 23.094], [5.975, 8.35, 23.057], [5.992, 9.755, 21.046], [7.972, -0.099, 25.161], [7.993, 1.242, 27.103], [1.963, 2.547, 27.103], [2.109, 3.922, 25.096], [7.98, -0.108, 29.034], [7.991, 1.318, 31.102], [1.988, 2.819, 31.212], [1.993, 4.021, 29.062], [7.999, 5.489, 25.192], [7.994, 7.007, 27.318], [2.032, 8.333, 27.118], [1.99, 9.82, 25.197], [7.984, 5.413, 29.165], [7.92, 6.868, 31.138], [2.012, 8.594, 31.382], [1.996, 9.835, 29.009], [4.023, -0.151, 25.139], [4.028, 1.227, 27.153], [6.068, 2.559, 27.103], [5.909, 3.899, 25.094], [4.015, -0.16, 29.146], [3.992, 1.33, 31.143], [5.997, 2.813, 31.228], [6.01, 3.999, 29.068], [4.024, 5.423, 25.139], [4.004, 6.884, 27.108], [5.968, 8.351, 27.112], [6.009, 9.725, 25.089], [4.014, 5.401, 29.067], [4.077, 6.857, 31.069], [5.998, 8.42, 31.19], [6.003, 9.752, 29.113]]}, "run_times": ["r²SCAN+rVV10 relaxation of a strained layer in VASP, 2 runs (4 to 32 atoms): 121 to 2,387 s each on 16 vCPUs (AMD EPYC).", "r²SCAN and HSE06 levels of a strained layer in VASP, 2 runs (4 to 32 atoms): 413 to 1,630 s each on 16 vCPUs (AMD EPYC).", "r²SCAN levels of a strained layer, without and with spin–orbit coupling, in VASP, 2 runs (4 to 32 atoms): 45 to 816 s each on 16 vCPUs (AMD EPYC).", "r²SCAN relaxation of the superlattice in VASP (128 atoms): 4,571 s on 60 vCPUs (AMD EPYC)."]}